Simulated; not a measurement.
{"step": "Ru(EtCp)2* → Ru(EtCp)* + (EtCp)*", "abbreviations": {"EtCp": "ethylcyclopentadienyl, C7H9"}, "face": "Ru(10-15)", "about": "Part of a network of reactions for the thermal atomic layer deposition of Ru on itself. The slab was cut from the crystal at rev-vdW-DF2's lattice (a = 2.711, c = 4.276 Å), and is 7.2 Å thick, with its lowest 50% of atoms held. It has narrow (0001) terraces, between steps of both close-packed sorts. In rev-vdW-DF2's tests of this slab with Cl, CO and an adatom, a finer k-mesh than the energies' moved an energy of adsorption by up to 0.01 eV (0.6%), a wider cell (where the site was the same) by 0.01 eV (0.6%), and more held layers by 0.13 eV (7.0%), where the percentages are of those energies' mean size.", "method": "Plane-wave PAW DFT in our DFT code. rev-vdW-DF2 made the structures and vibrations, from starts that learned potentials proposed, and r²SCAN+rVV10, optB88-vdW and RPBE are single points on those structures. optB88-vdW is close kin to rev-vdW-DF2, so their agreement shows little, and RPBE has no dispersion, so it binds large fragments too weakly. A star marks what is adsorbed. Each fragment is alone in its cell on a clean face, where a film that grows is crowded and rough. Energies are electronic, with no zero-point energy unless they say so. The slab is Ru100, with its lowest 50 atoms held, in a cell of 1.69 nm² by 25 Å, with a dipole correction. Its k-mesh is 2×2 shifted for structures and 2×2 shifted for energies, which are extrapolated from a Gaussian smearing of 0.2 eV. Each energy had a search for lower electronic states. rev-vdW-DF2's also tested for a magnet, and the other methods have spin only where it found one. Wavenumbers are with the slab held still, so by the reduced mass the stretch of a bond to one of its atoms is too low, by up to about half where that atom is much the lighter. Reactants and products are each at their lowest found, and apart, from runs that aren't among those timed here. For a metal complex that any cycle doses, a whole silane, H2, O2, O3 and N2O, that is only among the forms in which it lands from the gas. Free molecules and solids were relaxed in rev-vdW-DF2 too, in cells and meshes of their own, and each method has one cutoff for them and the slab. Atoms count as bonded within 1.22 times the sum of their covalent radii plus 0.1 Å, and hollows of different stacking aren't told apart.", "search": "The learned potential PET-MAD began 32 scans, and refined the lowest, which it also tried at 24 other places. Another learned potential climbed from 32 copies of the lowest tops. DFT tried 3 of the lowest paths, and a lower one may exist. Moves between sites and conformers are taken to be faster than the step. One calculator jumped between all these structures, which is the likely cause of any warning on its trajectory's energy.", "known_errors": ["Against 15 barriers of small molecules on Ru, Rh, Ir and NiAl, derived from measurements (three are those of functionals that match molecular beams, one of them RPBE), the mean absolute error was 0.41 eV (46% of the mean size) in rev-vdW-DF2, 0.50 (55%) in r²SCAN+rVV10, 0.35 (39%) in optB88-vdW and 0.16 (18%) in RPBE. On average rev-vdW-DF2 put the 7 from the gas 0.56 eV (77%) too low, the 5 splittings on the surface 0.29 eV (31%) too low and the 3 recombinations 0.28 eV (22%) too high. In rev-vdW-DF2, 29 differences between them of over 0.2 eV (0.87 on average) were 58% off, and 86% had the right sign. So rev-vdW-DF2 missed our pass mark (0.2 eV and 25%, with differences under 50% off and 85% right in sign). RPBE met it. Trends between faces are barely tested. No measured case had a halogen, a precursor or a large ligand, or was on Mo or a silicide.", "In all 26 whole reactions that were checked against tabulated enthalpies (of metal halides, carbonyls and RuO₄), all four methods put the way from the gaseous precursor to the film too far uphill, by a mean 1.6 to 1.9 eV a molecule (47% to 57% of the mean size). Their spread doesn't show this error, and how it's shared among the steps is unknown.", "A random 162 steps were searched again on PET-MAD alone, about three times as hard and from another seed. In rev-vdW-DF2 its top was over 0.1 eV lower (about 14% of a typical barrier) in 24, and that much higher in 11. Only 10 of the lower ones were converged saddles that lead to the products, and those were at most 0.5 eV lower.", "As a test of the program alone, VASP made r²SCAN+rVV10 single points on the same structures for 1099 steps of smaller fragments without spin. Its barriers differed from our DFT code's by a mean 0.004 eV (0.6% of their mean size), and by at most 0.03."], "outcome": "The top is a saddle that was converged on DFT's forces, with a negative curvature along its mode. DFT relaxations from its two sides gave the structures before and after it. Those could stop at 0.05 eV/Å, so either may be a shelf and no true minimum.", "top_above_the_reactants_eV": {"rev-vdW-DF2": 0.05, "r²SCAN+rVV10": 0.08, "optB88-vdW": 0.0, "RPBE": 0.0, "range": "0.08 eV, of values near zero (0.08 eV without RPBE)"}, "top_above_the_free_molecule_eV": {"rev-vdW-DF2": -3.02, "r²SCAN+rVV10": -3.56, "optB88-vdW": -2.86, "RPBE": 0.29, "range": "3.85 eV, 158% of their mean size (0.70 eV without RPBE)", "signs": "differ, but only by RPBE's"}, "reaction_energy_eV": {"rev-vdW-DF2": -2.4, "r²SCAN+rVV10": -2.47, "optB88-vdW": -2.44, "RPBE": -2.67, "range": "0.27 eV, 11% of their mean size (0.07 eV without RPBE)", "signs": "agree"}, "rates": {"about": "By transition-state theory, at kT/h over the highest in free energy of the top and the two sides, with no tunnelling, diffusion or count of equivalent paths. Where two fragments meet, a constant is per site, and is to be multiplied by both coverages. The adsorbate's atoms vibrate harmonically on a rigid slab, with imaginary modes and those under 50 cm⁻¹ raised to that, which understates the entropy of what is loosely bound.", "°C": [200, 300, 400], "forward": {"rev-vdW-DF2_zero_point_change_to_the_top_eV": 0.0, "rev-vdW-DF2_prefactor_over_the_top_at_300_°C_per_s": "2.7e+12", "log10_rate_constant_per_s": {"rev-vdW-DF2": [11.9, 12.0, 12.1], "r²SCAN+rVV10": [11.6, 11.8, 11.9], "optB88-vdW": [12.5, 12.5, 12.5], "RPBE": [12.5, 12.5, 12.5], "range": [0.9, 0.7, 0.6], "range_without_RPBE": [0.9, 0.7, 0.6]}}, "backward": {"rev-vdW-DF2_zero_point_change_to_the_top_eV": -0.11, "rev-vdW-DF2_prefactor_over_the_top_at_300_°C_per_s": "1.9e+13", "log10_rate_constant_per_s": {"rev-vdW-DF2": [-11.7, -7.3, -4.2], "r²SCAN+rVV10": [-12.8, -8.2, -5.0], "optB88-vdW": [-11.6, -7.3, -4.2], "RPBE": [-14.0, -9.2, -5.8], "range": [2.4, 1.9, 1.6], "range_without_RPBE": [1.2, 0.9, 0.8]}}, "from_the_gas": {"about": "Of an ideal gas that is trapped at every collision, and then either leaves or takes this step, on 15 sites a nm².", "collisions_per_site_and_s_at_10_Pa": [4800.0, 4300.0, 4000.0], "log10_chance_per_collision": {"rev-vdW-DF2": [0.0, 0.0, 0.0], "r²SCAN+rVV10": [0.0, 0.0, 0.0], "optB88-vdW": [0.0, 0.0, 0.0], "RPBE": [-6.5, -6.2, -6.0], "range": [6.5, 6.2, 6.0], "range_without_RPBE": [0.0, 0.0, 0.0]}}}, "in_rev-vdW-DF2": {"apart": {"Ru(EtCp)2*": "Ru to 5 Ru; C to 1 Ru (×3); C to 2 Ru (×2); H to 1 Ru", "Ru(EtCp)*": "Ru to 5 Ru; C to 1 Ru (×4)", "(EtCp)*": "C to 1 Ru (×4); C to 2 Ru"}, "along_the_path": {"before": {"eV_against_the_top_on_the_structures_mesh": -0.06, "parting_Ru1–C30_Å": 2.31, "bonded": "Ru to 5 Ru; C to 1 Ru (×3); C to 2 Ru (×2); H to 1 Ru"}, "top": {"eV_against_the_top_on_the_structures_mesh": 0.0, "parting_Ru1–C30_Å": 2.56, "bonded": "Ru to 3 Ru; C to 1 Ru (×3); C to 2 Ru (×2); H to 1 Ru"}, "after": {"eV_against_the_top_on_the_structures_mesh": -1.47, "parting_Ru1–C30_Å": 4.24, "bonded": "Ru to 5 Ru; C to 1 Ru (×3); C to 2 Ru (×2); H to 1 Ru"}}, "at_the_top": {"bonds_to_the_slab_Å": {"Ru1–Ru(s)": [2.55, 2.73, 2.76], "C25–Ru(s)": [2.49], "C26–Ru(s)": [2.12], "C28–Ru(s)": [2.15], "C30–Ru(s)": [2.38, 2.42], "C32–Ru(s)": [2.2, 2.31], "H33–Ru(s)": [1.86]}, "own_bonds_Å": {"C2–C6": 1.52, "Ru1–C9": 2.29, "C6–C9": 1.5, "Ru1–C10": 2.3, "C9–C10": 1.43, "Ru1–C12": 2.25, "C10–C12": 1.43, "Ru1–C14": 2.2, "C12–C14": 1.44, "Ru1–C16": 2.21, "C9–C16": 1.44, "C14–C16": 1.44, "C18–C22": 1.53, "C22–C25": 1.5, "C25–C26": 1.46, "C26–C28": 1.46, "C28–C30": 1.48, "Ru1–H31": 1.91, "C25–C32": 1.46, "C30–C32": 1.5, "C32–H33": 1.18}, "bader_charge_e": -0.54, "bader_charges_e": {"Ru1": 0.32, "C2": 0.02, "C6": 0.07, "C9": -0.07, "C10": -0.1, "C12": -0.1, "C14": -0.1, "C16": -0.13, "C18": 0.02, "C22": 0.06, "C25": -0.09, "C26": -0.15, "C28": -0.15, "C30": -0.25, "C32": -0.22}, "work_function_eV": {"clean": 4.87, "with_it": 3.86}, "d_band_centre_of_the_bonded_atoms_when_clean_eV": -1.45, "largest_move_of_a_slab_atom_Å": 0.15, "wavenumbers_cm-1": "35i 39 58 62 70 89 90 95 116 121 144 161 168 190 212 227 245 272 297 325 335 349 395 417 426 521 543 553 575 609 620 680 721 737 738 775 784 790 811 826 847 851 865 881 884 929 957 963 973 986 1002 1015 1021 1028 1039 1048 1085 1132 1167 1174 1197 1211 1220 1227 1251 1271 1287 1295 1328 1333 1341 1351 1352 1360 1364 1377 1432 1437 1439 1441 1451 2119 2492 2668 2735 2885 2904 2913 2933 2972 2994 2996 3010 3012 3012 3043 3043 3115 3138", "structure_Å": "Ru1 0.00 0.00 0.96; C2 -3.26 -0.24 3.30; H3 -3.32 0.38 2.39; H4 -4.28 -0.59 3.53; H5 -2.92 0.40 4.13; C6 -2.33 -1.42 3.08; H7 -2.71 -2.05 2.24; H8 -2.33 -2.08 3.96; C9 -0.90 -1.06 2.77; C10 -0.18 0.07 3.25; H11 -0.61 0.91 3.79; C12 1.20 -0.05 2.86; H13 2.00 0.64 3.12; C14 1.34 -1.28 2.15; H15 2.27 -1.74 1.81; C16 0.04 -1.91 2.08; H17 -0.15 -2.91 1.71; C18 -3.55 4.63 3.11; H19 -4.41 5.17 3.54; H20 -2.70 4.72 3.81; H21 -3.82 3.57 3.04; C22 -3.20 5.20 1.73; H23 -4.12 5.14 1.10; H24 -2.99 6.28 1.78; C25 -2.03 4.48 1.12; C26 -0.71 4.66 1.71; H27 -0.55 5.39 2.51; C28 0.03 3.41 1.64; H29 0.72 3.11 2.44; C30 -0.81 2.42 0.92; H31 -1.06 1.49 1.51; C32 -2.10 3.11 0.59; H33 -3.05 2.55 1.01; Ru(s) 0.47 -0.50 -1.50; Ru(s) -2.15 -0.37 -0.72; Ru(s) 2.42 0.61 -0.15; Ru(s) -2.14 4.33 -1.37; Ru(s) 0.00 5.48 -0.11; Ru(s) 1.25 3.06 -0.10; Ru(s) -0.83 1.91 -1.44; Ru(s) -3.51 2.04 -0.72"}}, "notes": ["Whatever has over nine atoms other than H is in a wider cell than the rest. Each energy is taken against its own cell's clean slab.", "In RPBE the reactant lies above the free molecule at this structure, so that method's rates here mean little."], "doubts": ["Some of these results are doubtful; see the notes after them."], "notes_on_the_results": {"doubts": ["Ru(EtCp)2* has a ring that lies on the slab, and holds its Ru by only one carbon, so it's well on the way to splitting.", "Ru(EtCp)* has a ring that lies on the slab, and holds its Ru by only one carbon, so it's well on the way to splitting."]}, "run_times": ["a search for a fragment's poses with the learned potential PET-MAD (133 atoms): 1,521 s on 16 vCPUs (AMD EPYC).", "a search for a step's saddles with the learned potential PET-MAD (133 atoms): 1,753 s on 16 vCPUs (AMD EPYC).", "rev-vdW-DF2 search for a saddle and its ends in our DFT code, with the learned potential PET-MAD choosing the steps, 2 runs (133 atoms): 1,137 to 2,688 s each on 16 vCPUs (AMD EPYC).", "rev-vdW-DF2 relaxation of a slab in our DFT code (100 atoms): 60 s on 16 vCPUs (AMD EPYC).", "rev-vdW-DF2 single point on a slab in our DFT code, with a search for lower electronic states, 3 runs (100 to 133 atoms): 44 to 722 s each on 16 vCPUs (AMD EPYC).", "r²SCAN+rVV10 single point on a slab in our DFT code, with a search for lower electronic states, 2 runs (100 to 133 atoms): 226 to 370 s each on 16 vCPUs (AMD EPYC).", "optB88-vdW single point on a slab in our DFT code, with a search for lower electronic states, 2 runs (100 to 133 atoms): 54 to 102 s each on 16 vCPUs (AMD EPYC, Intel Xeon).", "RPBE single point on a slab in our DFT code, with a search for lower electronic states, 2 runs (100 to 133 atoms): 59 to 125 s each on 16 vCPUs (Intel Xeon).", "searches for saddles and their ends with a learned potential, and not DFT (133 atoms): 38 s on one shared H100.", "rev-vdW-DF2 force constants of an adsorbate by finite differences in our DFT code, 6 runs (133 atoms): 1,372 to 3,625 s each on 16 vCPUs (AMD EPYC, Intel Xeon)."]}